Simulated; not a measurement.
{"formula": "PbSn2GeBr8", "space_group": "P2/m", "property": "spin–orbit splittings at the band edges", "method": {"name": "r²SCAN with spin–orbit coupling", "program": "dft", "known_error": "In our tests on 11 semiconductors with no atom heavier than tellurium, r²SCAN's split-off energies were typically 5% under the measured ones (in Carrier and Wei, arXiv:cond-mat/0403409), while its gaps are usually too narrow, and its spin splittings have had only one test against measurement (Sakano et al., arXiv:1205.3005)."}, "notes": ["The bands, and so the gap, were made self-consistent with spin–orbit coupling, with no atom moved.", "The crystal has an inversion, which with time reversal keeps every level twofold, so no band's spins are split.", "Coordinates of k are in the reciprocal axes of the conventional cell.", "The remaining notes are on the crystal's structure and ground state.", "Without spin–orbit coupling, the gap in r²SCAN+rVV10 of a compound of Pb, Bi or Po can be far wider than the real one, as it is in PbTe and Bi₂Te₃.", "With spin–orbit coupling a gap in r²SCAN+rVV10 is usually too narrow, so it needn't be nearer the real one than the gap without."], "values": {"r²SCAN_gap_without_the_coupling_eV": 1.76, "r²SCAN_gap_with_the_coupling_eV": 1.53, "valence_top_at": "zone-boundary point k = (0, 0.5, 0)", "conduction_bottom_at": "zone-boundary point k = (0, 0, 0.5)", "valence_spin_splitting_meV": 0, "valence_spin_splitting_coefficient_α_eV_Å": 0, "conduction_spin_splitting_meV": 0, "conduction_spin_splitting_coefficient_α_eV_Å": 0}, "structure": {"cell": {"a": 6.677, "b": 8.572, "c": 7.014, "beta": 90.16}, "sites": [["Pb", "1a", 0, 0, 0], ["Sn", "2l", 0.5, 0.2589, 0.5], ["Ge", "1b", 0, 0.5, 0], ["Br", "2m", 0.2503, 0, 0.6435], ["Br", "2n", 0.2328, 0.5, 0.6677], ["Br", "4o", 0.2501, 0.2672, 0.1499]], "relaxed_in": "r²SCAN+rVV10", "starting_structure": "a calculated one from the Alexandria database"}, "ground_state": {"method": "r²SCAN+rVV10", "program": "dft", "energy_above_hull_meV_per_atom": 54, "magnetic_order": "none"}, "notes_on_the_results": {"notes": ["Without the coupling, neither edge is a threefold level that lies clear of the other bands, so no split-off energy is given."]}, "run_times": {"this_property": ["r²SCAN single point, 2 runs (12 atoms): 11 s (24 k-points) and 24 s (96 k-points) on 4 vCPUs (Intel Xeon).", "r²SCAN single point with band energies (12 atoms, 24 k-points, bands at 69 k-points): 12 s on 16 vCPUs (Intel Xeon).", "r²SCAN single point with band energies (12 atoms, 24 k-points, bands at 32 k-points): 11 s on 4 vCPUs (Intel Xeon).", "r²SCAN+SOC single point with band energies (12 atoms, 24 k-points, with a search for the band edges over many further k-points): 19 s on 16 vCPUs (Intel Xeon).", "Together these used 11 vCPU-minutes."]}}